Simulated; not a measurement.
{"formula": "HCl", "space_group": "Cmc2_1", "property": "refractive index and optical absorption", "method": {"name": "r²SCAN+rVV10 by independent particles, moved to HSE06's gap, without excitons, local fields, phonons or spin–orbit coupling", "program": "dft", "known_error": "In our tests on three crystals of molecules or rare-gas atoms the refractive index was 6 to 9% too high, partly because their relaxed cells are denser than the measured ones."}, "notes": ["The onsets rest on HSE06's gap, which is too narrow in such crystals, and leave out excitons, which lower a real edge and so take back much of that error, or reverse it. In our two tests, that gap lay 0.3 and 0.4 eV above the measured edge of absorption.", "The remaining notes are on the crystal's structure and ground state.", "In a crystal of molecules, the gap in r²SCAN+rVV10 was typically 35 to 45% narrower than by G₀W₀ in our tests."], "values": {"refractive_index_at_long_wavelengths": 1.59, "electronic_permittivity": 2.53, "refractive_index_at_589_nm": 1.61, "refractive_index_at_589_nm_by_polarisation": {"along a": 1.51, "along b": 1.64, "along c": 1.66}, "birefringence_at_long_wavelengths": 0.143, "birefringence_at_589_nm": 0.151, "abbe_number": 54, "onset_of_direct_absorption_at_1_per_μm_eV": 7.39, "onset_above_band_gap_eV": 0.12, "onset_of_direct_absorption_at_10_per_μm_eV": 8.3, "direct_absorption_at_589_nm_per_μm": 0, "efficiency_of_an_ideal_solar_cell_0.5_μm_thick_by_direct_absorption_percent": 0.0}, "structure": {"cell": {"a": 5.741, "b": 4.899, "c": 5.121}, "sites": [["H", "4a", 0, 0.0632, 0], ["Cl", "4a", 0, 0.2482, 0.1835]], "relaxed_in": "r²SCAN+rVV10", "starting_structure": "a measured one from the Crystallography Open Database"}, "ground_state": {"method": "r²SCAN+rVV10", "program": "dft", "energy_above_hull_meV_per_atom": 0, "magnetic_order": "none"}, "notes_on_the_results": {"notes": ["Every transition is moved up by 0.92 eV, which makes the least direct gap 7.27 eV, as in HSE06. That is also its band gap.", "The transition across r²SCAN+rVV10's least direct gap, at Γ, is allowed: its Kane energy 2|p|²/m is 2.07 eV, as a mean over polarisations (6.2 along a, 0.00 along b and 0.00 along c).", "Some polarisation reaches 1 per μm at 7.28 eV, and at 7.91 eV all of them do, a spread of 0.63 eV. By axis, it is first reached at 7.28 eV along a, 7.91 eV along b and 7.74 eV along c.", "Up to 14 eV, the mean ε₂, smoothed by 0.1 eV, has peaks of 4.9 at 9.1 eV, 3.9 at 11.7 eV, 4.1 at 12.4 eV and 4.2 at 13.3 eV.", "The remaining notes are on the crystal's structure and ground state.", "Its volume ends 9% smaller than in the measured structure from which it began. The calculation leaves out thermal and zero-point expansion."]}, "run_times": {"this_property": ["HSE06 single point with band energies (4 atoms, 64 k-points, bands at 2 k-points): 6 s on 16 vCPUs (Intel Xeon).", "r²SCAN+rVV10 single point with independent-particle optics (4 atoms, 216 k-points, 25 bands, k·p interpolation between the k-points): 18 s on 4 vCPUs (AMD EPYC).", "r²SCAN+rVV10 single point with independent-particle optics (4 atoms, 216 k-points, 1 k-point for the optics, 11 empty bands): 8 s on 4 vCPUs (AMD EPYC).", "Together these used 3.3 vCPU-minutes."]}}